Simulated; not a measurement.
{"formula": "In2Te5", "space_group": "Cc", "property": "core-level binding energy in X-ray photoemission", "of": {"line": "In 3d5/2"}, "method": {"name": "HSE06 without the valence electrons' spin–orbit coupling, with a core electron taken out of one atom in a supercell of 42 atoms, and the valence electrons relaxed (ΔSCF)", "program": "dft", "known_error": "In our tests without moments, this calculation in HSE06 put 15 measured lines of elements past Ti too low by 0.4 to 2.8 eV, so only differences between one element's crystals should be set against measurements."}, "notes": ["The hole leaves the supercell charged. The DFT code adds 0.15 eV for its periodic images, with the electrons' permittivity of 9.5 to 15.5 that it gives in r²SCAN.", "Counted from the valence band's top, an energy tells as much of that top as of the atom's charge, and a spectrum that is counted from the Fermi level would lie higher.", "If the valence band's top is mainly of the p states of Te, spin–orbit coupling would raise it, and the energy with it, by tenths of an eV.", "The sites of In are numbered as the structure lists them, and a value without a site is the mean over its atoms.", "The energies are the calculation's own, with no measured line to set their scale. In the supercell, the DFT code's search for a lower state of the electrons was off. Satellites, vibrations and surfaces are left out.", "The remaining notes are on the crystal's structure and ground state.", "Without spin–orbit coupling, a narrow gap in r²SCAN+rVV10 of a compound of Sb, Te, Hg or Tl can be too wide as well as too narrow."], "values": {"binding_energy_from_the_valence_band_top_eV": 441.63, "binding_energy_from_the_valence_band_top_by_site_eV": {"In1": 441.6, "In2": 441.65}, "counted_from": "the valence band's top"}, "structure": {"cell": {"a": 4.333, "b": 16.617, "c": 13.64, "beta": 91.17}, "sites": [["In", "4a", 0, 0.0026, 0], ["In", "4a", 0.0111, 0.3845, 0.1692], ["Te", "4a", 0.0116, 0.0102, 0.7115], ["Te", "4a", 0.024, 0.3065, 0.5897], ["Te", "4a", 0.4674, 0.3408, 0.4366], ["Te", "4a", 0.4879, 0.2701, 0.7404], ["Te", "4a", 0.4957, 0.1026, 0.458]], "relaxed_in": "r²SCAN+rVV10", "starting_structure": "a calculated one from the Materials Project"}, "ground_state": {"method": "r²SCAN+rVV10", "program": "dft", "energy_above_hull_meV_per_atom": 0, "magnetic_order": "none"}, "notes_on_the_results": {"notes": ["The same calculation in plain r²SCAN gives a mean of 444.20 eV. Part of that difference is the core's own, and alike in all of the element's crystals."]}, "run_times": {"this_property": ["HSE06 single point (14 atoms, 20 k-points): 61 s on 16 vCPUs (AMD EPYC).", "r²SCAN DFPT permittivity and Born charges with their ground state (14 atoms, 80 k-points, 675-point k-mesh for the density and further k-points of its own for the field's response): 4.9 min on 32 vCPUs (AMD EPYC).", "pydefect, image-charge correction: 2 s on 4 vCPUs (AMD EPYC).", "HSE06 ΔSCF core-level binding energy from a ground state and a spin-polarised core-hole run, 2 runs (42 atoms, 8 k-points): 38 to 49 min each on 32 vCPUs.", "r²SCAN+rVV10 single point (14 atoms, 24 k-points): 19 s on 4 vCPUs (AMD EPYC).", "r²SCAN single point (14 atoms, 24 k-points): 24 s on 4 vCPUs (AMD EPYC).", "r²SCAN ΔSCF core-level binding energy from a ground state and a spin-polarised core-hole run, 2 runs (42 atoms, 8 k-points): 2.8 to 3.1 min each on 16 vCPUs (AMD EPYC).", "Together these used 50 vCPU-hours."]}}